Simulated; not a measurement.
{"formula": "CsTlPbBr6", "space_group": "P312", "property": "Bader charges", "method": {"name": "r²SCAN+rVV10, with Bader's analysis of the density", "program": "our DFT code", "known_error": "In our tests on over 100 crystals, our DFT code's and VASP's mean charges of an element differed by 0.01 e in the median, and by about 0.3 e at most, in perchlorates, where our DFT code's match a calculation with all the electrons."}, "notes": ["A Bader charge is not an oxidation state: in a salt it's usually smaller, and in an alloy it also counts how the atoms share the space.", "Our own script averages the atoms' charges, and gives any maximum of the density on a bond between two like atoms of a non-metal or metalloid to those atoms.", "The values leave out spin–orbit coupling.", "The remaining notes are on the crystal's structure and ground state.", "The gap of a halide in r²SCAN+rVV10 is typically 25 to 35% too narrow, by our tests."], "values": {"mean_charges_e": {"Cs": 0.87, "Tl": 1.18, "Pb": 1.21, "Br": -0.54}, "mean_basin_volumes_Å3": {"Cs": 40.6, "Tl": 19.7, "Pb": 25.8, "Br": 42.5}}, "structure": {"cell": {"a": 7.585, "c": 7.463}, "sites": [["Cs", "1a", 0, 0, 0], ["Tl", "1d", "1/3", "2/3", 0.5], ["Pb", "1f", "2/3", "1/3", 0.5], ["Br", "6l", 0.0255, 0.3917, 0.2782]], "relaxed_in": "r²SCAN+rVV10", "starting_structure": "a calculated one from the Alexandria database"}, "ground_state": {"method": "r²SCAN+rVV10", "program": "our DFT code", "energy_above_hull_meV_per_atom": 65, "magnetic_order": "none"}, "notes_on_the_results": {"notes": ["The basins leave out 8% of the cell, where the density is under 0.001 electrons per bohr³."]}, "run_times": {"this_property": ["Our DFT code, r²SCAN+rVV10 single point with Bader charges (9 atoms, 5×5×5 k-mesh): 38 s on 4 vCPUs (Intel Xeon)."]}}